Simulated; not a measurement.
{"step": "BHOC(CH3)(CHC(CH3)(O))* → acac* + BH*", "abbreviations": {"acac": "acetylacetonate, C5H7O2"}, "face": "Rh(111)", "about": "Part of a network of reactions for the thermal atomic layer deposition of Rh on itself. The slab was cut from the crystal at rev-vdW-DF2's lattice (a = 3.811 Å), and is 6.6 Å thick, with its lowest 50% of atoms held. In rev-vdW-DF2's tests of this slab with Cl, CO and an adatom, a finer k-mesh than the energies' moved an energy of adsorption by up to 0.01 eV (0.6%), a wider cell (where the site was the same) by 0.04 eV (2.1%), and more held layers by 0.06 eV (3.0%), where the percentages are of those energies' mean size. The clean slab has no moment in rev-vdW-DF2, but r²SCAN+rVV10 has a magnetic state that is 3 meV an atom lower, which isn't used.", "method": "Plane-wave PAW DFT in our DFT code. rev-vdW-DF2 made the structures and vibrations, from starts that learned potentials proposed, and r²SCAN+rVV10, optB88-vdW and RPBE are single points on those structures. optB88-vdW is close kin to rev-vdW-DF2, so their agreement shows little, and RPBE has no dispersion, so it binds large fragments too weakly. A star marks what is adsorbed. Each fragment is alone in its cell on a clean face, where a film that grows is crowded and rough. Energies are electronic, with no zero-point energy unless they say so. The slab is Rh64, with its lowest 32 atoms held, in a cell of 1.01 nm² by 25 Å, with a dipole correction. Its k-mesh is 2×2 shifted for structures and 3×3 shifted for energies, which are extrapolated from a Gaussian smearing of 0.2 eV. Each energy had a search for lower electronic states. rev-vdW-DF2's also tested for a magnet, and the other methods have spin only where it found one. Wavenumbers are with the slab held still, so by the reduced mass the stretch of a bond to one of its atoms is too low, by up to about half where that atom is much the lighter. Reactants and products are each at their lowest found, and apart, from runs that aren't among those timed here. Atoms count as bonded within 1.22 times the sum of their covalent radii plus 0.1 Å, and hollows of different stacking aren't told apart.", "search": "The learned potential PET-MAD began 18 scans and 40 guesses with the bonds half made, and refined the lowest, which it also tried at 24 other places. Another learned potential climbed from 32 copies of the lowest tops. DFT tried 4 of the lowest paths, and a lower one may exist. Moves between sites and conformers are taken to be faster than the step. One calculator jumped between all these structures, which is the likely cause of any warning on its trajectory's energy.", "known_errors": ["Against 15 barriers of small molecules on Ru, Rh, Ir and NiAl, derived from measurements (three are those of functionals that match molecular beams, one of them RPBE), the mean absolute error was 0.41 eV (46% of the mean size) in rev-vdW-DF2, 0.50 (55%) in r²SCAN+rVV10, 0.35 (39%) in optB88-vdW and 0.16 (18%) in RPBE. On average rev-vdW-DF2 put the 7 from the gas 0.56 eV (77%) too low, the 5 splittings on the surface 0.29 eV (31%) too low and the 3 recombinations 0.28 eV (22%) too high. In rev-vdW-DF2, 29 differences between them of over 0.2 eV (0.87 on average) were 58% off, and 86% had the right sign. So rev-vdW-DF2 missed our pass mark (0.2 eV and 25%, with differences under 50% off and 85% right in sign). RPBE met it. Trends between faces are barely tested. No measured case had a halogen, a precursor or a large ligand, or was on Mo or a silicide.", "A random 162 steps were searched again on PET-MAD alone, about three times as hard and from another seed. In rev-vdW-DF2 its top was over 0.1 eV lower (about 14% of a typical barrier) in 24, and that much higher in 11. Only 10 of the lower ones were converged saddles that lead to the products, and those were at most 0.5 eV lower.", "As a test of the program alone, VASP made r²SCAN+rVV10 single points on the same structures for 1099 steps of smaller fragments without spin. Its barriers differed from our DFT code's by a mean 0.004 eV (0.6% of their mean size), and by at most 0.03."], "outcome": "The top is a saddle that was converged on DFT's forces, with a negative curvature along its mode. DFT relaxations from its two sides gave the structures before and after it. Those could stop at 0.05 eV/Å, so either may be a shelf and no true minimum.", "top_above_the_reactants_eV": {"rev-vdW-DF2": 1.24, "r²SCAN+rVV10": 1.3, "optB88-vdW": 1.23, "RPBE": 1.25, "range": "0.07 eV, 6% of their mean size (0.07 eV without RPBE)"}, "reaction_energy_eV": {"rev-vdW-DF2": 0.63, "r²SCAN+rVV10": 0.62, "optB88-vdW": 0.57, "RPBE": 0.57, "range": "0.06 eV, 10% of their mean size (0.06 eV without RPBE)", "signs": "agree"}, "rates": {"about": "By transition-state theory, at kT/h over the highest in free energy of the top and the two sides, with no tunnelling, diffusion or count of equivalent paths. Where two fragments meet, a constant is per site, and is to be multiplied by both coverages. The adsorbate's atoms vibrate harmonically on a rigid slab, with imaginary modes and those under 50 cm⁻¹ raised to that, which understates the entropy of what is loosely bound.", "°C": [200, 300, 400], "forward": {"rev-vdW-DF2_zero_point_change_to_the_top_eV": -0.06, "rev-vdW-DF2_prefactor_over_the_top_at_300_°C_per_s": "1.9e+13", "log10_rate_constant_per_s": {"rev-vdW-DF2": [0.7, 3.0, 4.6], "r²SCAN+rVV10": [0.0, 2.4, 4.0], "optB88-vdW": [0.8, 3.0, 4.6], "RPBE": [0.5, 2.8, 4.5], "range": [0.8, 0.6, 0.6], "range_without_RPBE": [0.8, 0.6, 0.6]}}, "backward": {"rev-vdW-DF2_zero_point_change_to_the_top_eV": -0.04, "rev-vdW-DF2_prefactor_over_the_top_at_300_°C_per_s": "6.7e+12", "log10_rate_constant_per_s": {"rev-vdW-DF2": [6.8, 7.9, 8.6], "r²SCAN+rVV10": [6.0, 7.2, 8.1], "optB88-vdW": [6.2, 7.4, 8.2], "RPBE": [6.0, 7.3, 8.1], "range": [0.8, 0.7, 0.5], "range_without_RPBE": [0.8, 0.7, 0.5]}}}, "in_rev-vdW-DF2": {"apart": {"BHOC(CH3)(CHC(CH3)(O))*": "B to 3 Rh; H to 1 Rh; C to 1 Rh (×3); O to 2 Rh", "BH*": "B to 3 Rh", "acac*": "C to 1 Rh (×3); O to 2 Rh; O to 1 Rh"}, "along_the_path": {"before": {"eV_against_the_top_on_the_structures_mesh": -0.95, "parting_B1–O3_Å": 1.41, "bonded": "B to 3 Rh; H to 1 Rh; C to 1 Rh (×3); O to 2 Rh"}, "top": {"eV_against_the_top_on_the_structures_mesh": 0.0, "parting_B1–O3_Å": 2.08, "bonded": "B to 3 Rh; O to 1 Rh (×2); C to 1 Rh (×2); C to 2 Rh"}, "after": {"eV_against_the_top_on_the_structures_mesh": -0.04, "parting_B1–O3_Å": 2.44, "bonded": "B to 3 Rh; O to 1 Rh (×2); C to 1 Rh (×2); C to 2 Rh"}}, "at_the_top": {"bonds_to_the_slab_Å": {"B1–Rh(s)": [2.05, 2.1, 2.17], "O3–Rh(s)": [2.1], "C4–Rh(s)": [2.16], "C9–Rh(s)": [2.22, 2.51], "C11–Rh(s)": [2.19], "O16–Rh(s)": [2.05]}, "own_bonds_Å": {"B1–H2": 1.21, "O3–C4": 1.36, "C4–C5": 1.51, "C4–C9": 1.48, "C9–C11": 1.48, "C11–C12": 1.51, "C11–O16": 1.33}, "bader_charge_e": -0.42, "bader_charges_e": {"B1": 0.87, "O3": -0.99, "C4": 0.53, "C5": 0.03, "C9": -0.17, "C11": 0.6, "C12": 0.02, "O16": -1.0}, "work_function_eV": {"clean": 5.43, "with_it": 4.86}, "d_band_centre_of_the_bonded_atoms_when_clean_eV": -1.77, "largest_move_of_a_slab_atom_Å": 0.15, "wavenumbers_cm-1": "201i 91 114 133 149 176 184 223 228 274 286 306 339 365 422 448 471 498 529 550 578 728 747 844 903 949 976 983 992 1073 1166 1178 1217 1264 1338 1340 1407 1408 1418 1420 2509 2683 2909 2919 2977 2989 3024 3055", "structure_Å": "B1 0.00 0.00 1.44; H2 -0.15 0.43 2.56; O3 1.25 -1.52 2.11; C4 0.80 -2.80 2.09; C5 -0.32 -3.08 3.08; H6 -0.69 -4.11 2.98; H7 0.08 -2.94 4.10; H8 -1.15 -2.38 2.93; C9 1.81 -3.85 1.85; H10 1.42 -4.89 2.02; C11 3.26 -3.79 2.13; C12 3.85 -2.76 3.06; H13 3.80 -3.16 4.09; H14 3.32 -1.81 3.02; H15 4.92 -2.62 2.81; O16 3.94 -4.93 2.04; Rh(s) -1.26 -0.83 0.06; Rh(s) 0.16 1.57 0.05; Rh(s) 1.53 -0.83 0.14; Rh(s) 0.13 -3.14 0.06; Rh(s) 1.46 -5.52 0.01; Rh(s) 2.91 -3.16 0.05; Rh(s) 4.21 -5.48 0.09"}}, "run_times": ["a search for a fragment's poses with the learned potential PET-MAD (80 atoms): 751 s on 16 vCPUs (AMD EPYC).", "a search for a step's saddles with the learned potential PET-MAD (80 atoms): 481 s on 16 vCPUs (AMD EPYC).", "rev-vdW-DF2 search for a saddle and its ends in our DFT code, with the learned potential PET-MAD choosing the steps, 2 runs (80 atoms): 487 to 998 s each on 16 vCPUs (AMD EPYC).", "rev-vdW-DF2 relaxation of a slab in our DFT code (64 atoms): 27 s on 16 vCPUs (AMD EPYC).", "rev-vdW-DF2 single point on a slab in our DFT code, with a search for lower electronic states, 3 runs (64 to 80 atoms): 18 to 442 s each on 16 vCPUs (AMD EPYC).", "r²SCAN+rVV10 single point on a slab in our DFT code, with a search for lower electronic states, 2 runs (64 to 80 atoms): 101 to 278 s each on 16 vCPUs (AMD EPYC).", "optB88-vdW single point on a slab in our DFT code, with a search for lower electronic states, 2 runs (64 to 80 atoms): 40 to 79 s each on 16 vCPUs (AMD EPYC).", "RPBE single point on a slab in our DFT code, with a search for lower electronic states, 2 runs (64 to 80 atoms): 29 to 62 s each on 16 vCPUs (AMD EPYC).", "searches for saddles and their ends with a learned potential, and not DFT (80 atoms): 18 s on one shared H100.", "rev-vdW-DF2 force constants of an adsorbate by finite differences in our DFT code, 3 runs (80 atoms): 539 to 709 s each on 16 vCPUs (AMD EPYC)."]}